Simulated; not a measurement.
{"formula": "Ca4Ag2N", "space_group": "I4_1/amd", "property": "orbital make-up of the electronic states", "method": {"name": "r²SCAN, with Löwdin's projections of the states", "program": "our DFT code", "known_error": "In our tests on 61 crystals, our DFT code and VASP agreed within 0.05 eV on a centre and 1 point on a share nine times in ten, but another choice of orbitals often changes a share by 10 to 60% of itself, and typically moves a centre by 0.1 eV, or by 0.3 for an early metal's d and 0.7 for a metal's p."}, "notes": ["Our DFT code projects the states on free atoms' orbitals, made orthogonal by Löwdin's method, and our own script averages over energy, so counts and shares are approximate.", "A shell's centre is the mean energy of the middle 80% of its filled states, over all its element's atoms, and its marks are the means around their 10% and 90% points. Its count includes its share of the bonds, so a formally empty shell has one too.", "What a shell has below the lowest energy that is counted, as in the 2s bands of N, O and F, is left out, so its count can be short.", "Energies are from the Fermi level, and states are counted down to −12 eV. A shell may have gaps between its marks, so its centre is a mean and needn't be a level. Weight in a distant band can pull a mark far out, and the centre too.", "Densities of states are of both spins, and are converged to about 5%, except beside narrow peaks and in dips. Those at the Fermi level are averaged over about 0.1 eV, so beside a steep edge they take in its tail.", "The empty d shell of Ca is projected on for the shares, and not for the counts.", "The d shell of Ca is wide enough to take in part of the neighbours' states, so its weight at the Fermi level can be too high."], "caution": "Some of these results are doubtful; see the notes after them.", "structure": {"origin_choice": 2, "cell": {"a": 4.791, "c": 28.995}, "sites": [["Ca", "8e", 0, 0.25, 0.125], ["Ca", "8e", 0, 0.25, 0.7935], ["Ag", "8e", 0, 0.25, 0.2844], ["N", "4a", 0, 0.75, 0.125]], "relaxed_in": "r²SCAN", "starting_structure": "a calculated one, made by putting other elements into a structure from the Materials Project or the Crystallography Open Database and relaxing it with the learned potential PET-OMat"}, "values": {"filled_shells": {"Ag 4d": {"electrons_per_atom": 9.9, "centre_eV": -4.71, "lower_mark_eV": -5.0, "upper_mark_eV": -4.3}, "N 2p": {"electrons_per_atom": 4.9, "centre_eV": -2.5, "lower_mark_eV": -3.3, "upper_mark_eV": -1.7}}, "states_at_the_fermi_level_per_eV_per_atom": 0.59, "mean_states_per_eV_per_atom_in_ranges_from_the_fermi_level": {"−1.5 to 0 eV": 0.28, "−0.3 to 0 eV": 0.6, "0 to 0.3 eV": 0.5, "0 to 1.5 eV": 0.47}, "shares_at_the_fermi_level_percent": {"Ca 3d": 47, "N 2p": 3, "Ag 4d": 1, "the rest": 49}, "states_at_the_fermi_level_per_eV_per_atom_of_its_element": {"Ca 3d": 0.48, "Ag 4d": 0.028, "N 2p": 0.12}}, "ground_state": {"method": "r²SCAN", "program": "our DFT code", "energy_above_hull_meV_per_atom": 47, "magnetic_order": "none"}, "notes_on_the_results": {"notes": ["Within 1.5 eV of the Fermi level the density of states, per eV and atom and averaged over about 0.1 eV, is highest (0.78) at +0.55 eV. It stays above half of that from −0.47 to +1.23 eV. Within 1.5 eV of the Fermi level it is lowest (0.085) at −1.15 eV.", "The rest of the states lies in shells that aren't named, such as most elements' outer s, or in no orbital, as between the atoms. At the Fermi level it is so large that the named shells are a poor description. Most metals' empty p shells aren't projected on, so their neighbours' counts and shares take in part of that weight."]}, "run_times": {"this_property": ["Our DFT code, r²SCAN single point with density of states, 2 runs (14 atoms, 8×8×8 k-mesh, 14×14×14 k-mesh for the density of states): 48 to 53 s each on 16 vCPUs (AMD EPYC).", "Of these, the runs added for the analysis of the shells (methods run: r²SCAN) used 13 vCPU-minutes.", "Of these, the runs added for the analysis of the Fermi level (methods run: r²SCAN) used 14 vCPU-minutes.", "A calculation may also rest on runs that weren't added for it."]}}